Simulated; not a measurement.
{"subject": "Diffusion of one Cu adatom on Co(0001) with Sn in a quarter of its top layer", "series": ["Adatoms on Co(0001) with Sn in a quarter of its top layer, in which the adatom changes", "Cu adatoms on Co(0001), with a solute in a quarter of its top layer, in which the solute changes"], "substrate": "The cell has Co₆₀Sn₄ and one adatom, in 10.06 × 10.06 Å at 60°, and is 22.0 Å high. It was cut from the hcp crystal (a = 2.516 Å in RPBE, and r²SCAN+rVV10's c/a of 1.626), with close-packed rows along x, and its lowest 32 atoms are held. The added element's arrangement is a chosen model, p(2×2), and wasn't compared with others, such as mixed, clustered or misfitted ones. In RPBE the slab's moments of over 0.3 μB are all parallel. The clean slab was relaxed in each semilocal method, also from one random shake, which found nothing lower by over 0.02 eV. No other reconstruction was tried, whatever the real face does.", "method": {"RPBE": "Plane-wave PAW in the DFT code, with a cutoff of 420 eV (the middle of a smooth one), 3 × 3 k-points centred on Γ, Gaussian smearing of 0.15 eV extrapolated to zero, and a dipole correction. Spin is collinear, with a free moment. Each site and saddle is converged to 0.03 eV/Å on DFT's own forces, and each saddle's DFT curvature along its path is negative or nearly zero, unless a doubt says otherwise. Forces had an SCF tolerance of 1e-6 eV an atom, which is looser than the default. Each energy had the default, and the program's search for lower electronic states. In a magnetic slab that search keeps the order of the slab's moments.", "r²SCAN+rVV10": "Converged in the same way at its own lattice constant (-2.1%), with a cutoff of 510 eV. Its points began at RPBE's, and it had no search of its own for other sites or paths.", "search": "The learned potential PET-OMat-S v1.0.0, corrected to this case's 14 RPBE points, proposed the structures. From 9 unlike places it found 2 sites and traced 1 path between sites, and 5 exchanges with one surface atom, of which DFT followed the lowest if it came within about 0.6 eV of the hops. Every energy here is DFT's, but which sites a saddle joins, and the stability of each point in other directions, rest on that corrected potential. An exchange that DFT didn't follow can still end far below the adatom's lowest site.", "left_out": "The energies have no zero-point or thermal part, and no spin–orbit coupling. The cell is neutral, and the surface has no defects but those named."}, "known_errors": ["No measurement on a strained, capped, alloyed or partly covered metal was compared. Against 87 measured barriers on flat faces, mostly of metals, r²SCAN+rVV10's median error is 26% (0.08 eV), more often too high than too low, which misses our mark of 20%. Between cases that share an adatom or a substrate and differ by over 0.1 eV, it has the right order in 169 of 186 pairs, with a mean error of 47% of the mean difference. The measurements have errors too, and those of different laboratories sometimes differ severalfold. On the 67 that all three have, the median errors are 25% in r²SCAN+rVV10, 26% in PBEsol and 19% in RPBE.", "Against 26 measured adsorption energies of metal atoms, nearly all on metals, r²SCAN+rVV10's median error is 26% (0.53 eV; always guessing the measured median gives 15%), and it binds too strongly in 21. That misses our mark of 10%.", "A harder search from other starts, begun on another potential, was made for 24 random cases of this sort. It changed none of 31 barriers by over 0.03 eV, and 2 more had a value in only one of the searches. Rearranged structures are only met by chance, and it met one over 0.1 eV below the usual search's lowest in 1 of those cases. In one its lowest site was 1.6 eV (20%) higher.", "In 15 random cases on flat metals, two more layers with a finer k-mesh and more vacuum changed barriers by a mean of 0.01 eV (2% of their mean size) and at most 0.03 eV, and adsorption energies by a mean of 0.04 eV (1% or less of their mean size) and at most 0.14 eV. In 1 case the larger cell gave no barrier. In one more the two cells' lowest sites were unlike structures, 2.8 eV apart.", "In 11 random cases on flat metals, a wider cell changed barriers by a mean of 0.01 eV (3% of their mean size) and at most 0.07 eV, and adsorption energies by a mean of 0.04 eV (1% of their mean size) and at most 0.11 eV. In one more the two cells' lowest sites were unlike structures, 1.1 eV apart."], "meanings": "An adsorption energy is from the clean slab and the free atom, and is negative where the atom binds. A barrier for hopping is the highest saddle on the lowest route that was found from the adatom's lowest site to a copy of it, less that site's energy. A structure counts as rearranged, and not as a site, if an atom of the slab has left its place, or if the adatom lies over 2 Å below where it would touch the slab from above (by covalent radii).", "energies_eV": {"barrier for hopping, in the easiest direction": {"RPBE": 0.4, "r²SCAN+rVV10": 0.36}, "adsorption energy": {"RPBE": -2.38, "r²SCAN+rVV10": -3.218}}, "rates_per_second": {"about": "At 25, 100, 250 and 400 °C, for crossing one copy of that saddle from the site that its barrier counts from, by transition-state theory with no tunnelling or recrossing. Every method takes RPBE's prefactors, which treat the adatom alone, on a held slab, as a quantum harmonic oscillator. The prefactors haven't been checked against measurements, and an error of 0.1 eV in a barrier changes a rate 49-fold at 25 °C and 5.6-fold at 400 °C.", "hopping, in the easiest direction": {"prefactor": "2.1e12, 2.1e12, 2.1e12, 2.1e12 (from vibrations of 2.3, 2.3 and 5.1 THz at the site, and 2.5 and 5.1 THz across the saddle)", "RPBE": "3.6e5, 8.3e6, 2.9e8, 2.1e9", "r²SCAN+rVV10": "1.7e6, 2.9e7, 7.1e8, 4.2e9"}}, "routes_in_RPBE": {"barrier for hopping, in the easiest direction": "Routes of this height span the whole plane. On the corrected potential one of them has 2 moves, of 2.9 and 2.9 Å, and advances by (-2.5, 4.3) Å."}, "sites_and_saddles_in_RPBE": {"lowest site": {"place": "an fcc hollow (above no atom of the second layer)", "nearest_neighbours_A": "3 Co at 2.47, 3 Sn at 3.07", "height_over_the_clean_slab's_outermost_atom_A": 1.09, "most_displaced_atom_of_the_slab": "Sn, by 0.07 Å", "adatom's_Bader_charge_e": -0.01, "adatom's_Hirshfeld_moment_muB_along_the_top_layer's": 0.02, "change_in_the_work_function_eV": -0.22, "atoms_around_the_adatom_A": "Cu 0.00 0.00 0.00; Co 1.28 0.74 -1.97; Co 0.00 -1.48 -1.97; Co -1.28 0.74 -1.97; Sn 2.51 -1.45 -1.02; Sn 0.00 2.90 -1.02; Sn -2.51 -1.45 -1.02; Co 1.27 -0.74 -3.92; Co 0.00 1.47 -3.92; Co -1.28 -0.74 -3.92"}, "saddle of the hop": {"energy_over_the_lowest_site_eV": 0.4, "place": "the site atop an atom", "nearest_neighbours_A": "1 Co at 2.31, 2 Sn at 2.77", "height_over_the_clean_slab's_outermost_atom_A": 1.32, "most_displaced_atom_of_the_slab": "Sn, by 0.17 Å", "adatom's_Bader_charge_e": 0.02, "adatom's_Hirshfeld_moment_muB_along_the_top_layer's": 0.04, "change_in_the_work_function_eV": -0.22, "adatom's_rough_share_of_the_motion_along_the_path": 0.96, "atoms_around_the_adatom_A": "Cu 0.00 0.00 0.00; Co 0.00 0.02 -2.31; Sn -2.52 0.01 -1.15; Sn 2.52 0.01 -1.15; Co -1.26 -2.15 -2.19; Co 1.26 -2.15 -2.19; Co -1.27 2.17 -2.19; Co 1.27 2.17 -2.19"}, "other site 1": {"energy_over_the_lowest_site_eV": 0.016, "place": "an hcp hollow (above an atom of the second layer)", "nearest_neighbours_A": "3 Co at 2.46, 1 Sn at 3.06, 2 Sn at 3.07", "height_over_the_clean_slab's_outermost_atom_A": 1.08, "most_displaced_atom_of_the_slab": "Sn, by 0.08 Å", "adatom's_Bader_charge_e": -0.02, "adatom's_Hirshfeld_moment_muB_along_the_top_layer's": 0.04, "change_in_the_work_function_eV": -0.22, "atoms_around_the_adatom_A": "Cu 0.00 0.00 0.00; Co 1.29 -0.75 -1.96; Co 0.00 1.49 -1.96; Co -1.29 -0.75 -1.96; Sn 2.50 1.45 -1.00; Sn 0.00 -2.90 -1.00; Sn -2.51 1.45 -1.01; Co 0.00 0.00 -3.92"}}, "clean_surface": {"work_function_eV": {"RPBE": 4.14, "r²SCAN+rVV10": 4.46}, "largest_Hirshfeld_moment_of_an_atom_muB": {"RPBE": 1.81, "r²SCAN+rVV10": 1.83}}, "free_atom": {"moment_muB": {"RPBE": 1.0, "r²SCAN+rVV10": 1.0}}, "run_times": ["r²SCAN+rVV10 relaxation of a bulk metal in the DFT code (2 atoms): 14 s on 8 vCPUs (AMD EPYC).", "r²SCAN+rVV10 relaxation of a clean slab (64 atoms): 506 s on 16 vCPUs (AMD EPYC).", "RPBE relaxation of a bulk metal in the DFT code (2 atoms): 13 s on 8 vCPUs (AMD EPYC).", "RPBE relaxation of a clean slab, 2 runs (64 atoms): 75 to 269 s each on 16 vCPUs (Intel Xeon).", "search for sites and paths on the learned potential PET-OMat-S v1.0.0 (65 atoms): 130 s on 8 vCPUs (AMD EPYC).", "RPBE single points that steer the search in the DFT code, 4 runs (65 atoms): 58 to 112 s each on 16 vCPUs (AMD EPYC, Intel Xeon).", "search for sites and paths on the learned potential PET-OMat-S v1.0.0, corrected to the DFT points so far, 2 runs (65 atoms): 150 to 192 s each on 8 vCPUs (Intel Xeon).", "RPBE points that settle a minimum, and its search for lower states, in the DFT code, 2 runs (65 atoms): 173 to 229 s each on 16 vCPUs (AMD EPYC).", "RPBE points that settle a saddle, and its search for lower states, in the DFT code (65 atoms): 350 s on 16 vCPUs (Intel Xeon).", "RPBE single point of a clean slab, with the search for lower states, in the DFT code (64 atoms): 330 s on 16 vCPUs (AMD EPYC).", "RPBE states of a free atom in the DFT code (1 atoms): 11 s on 8 vCPUs (AMD EPYC).", "RPBE single points for the adatom's vibrations in the DFT code, 2 runs (65 atoms): 285 to 319 s each on 16 vCPUs (AMD EPYC, Intel Xeon).", "r²SCAN+rVV10 single point of a clean slab, with the search for lower states, in the DFT code (64 atoms): 365 s on 16 vCPUs (AMD EPYC).", "r²SCAN+rVV10 states of a free atom in the DFT code (1 atoms): 30 s on 8 vCPUs (AMD EPYC).", "r²SCAN+rVV10 points that settle a minimum, and its search for lower states, in the DFT code, 2 runs (65 atoms): 353 to 471 s each on 16 vCPUs (AMD EPYC).", "r²SCAN+rVV10 points that settle a saddle, and its search for lower states, in the DFT code (65 atoms): 426 s on 16 vCPUs (AMD EPYC)."]}